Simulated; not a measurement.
{"formula": "Cu5Au4Zn2", "space_group": "P2/m", "property": "Mössbauer parameters", "of": {"nucleus": "197Au"}, "method": {"name": "r²SCAN", "program": "dft", "known_error": "Those of linear gold(I) were 11 to 38% too small, and those of square-planar gold(III) up to 1.9 mm/s off, most of all where the measured one is near zero."}, "notes": ["Spin–orbit coupling is left out, which can move the gradients at and beside Au. In our tests it moved some heavy elements' by next to nothing, and Bi's in Bi₂Se₃ by over half."], "caution": "Some of these results are doubtful; see the notes after them.", "structure": {"cell": {"a": 6.593, "b": 2.78, "c": 8.643, "beta": 93.88}, "sites": [["Cu", "1a", 0, 0, 0], ["Cu", "2m", 0.0613, 0, 0.2895], ["Cu", "2m", 0.2988, 0, 0.8362], ["Au", "2n", 0.2158, 0.5, 0.564], ["Au", "2n", 0.3227, 0.5, 0.1036], ["Zn", "2m", 0.4341, 0, 0.3576]], "relaxed_in": "r²SCAN", "starting_structure": "a calculated one from the Alexandria database"}, "values": {"sites": {"Au1": {"isomer_shift_mm_per_s": null, "quadrupole_splitting_mm_per_s": -1.51, "Vzz_1e21_V_per_m2": -13.5, "asymmetry": 0.6, "Vzz_axis": "along b (towards a neighbouring Au)"}, "Au2": {"isomer_shift_mm_per_s": null, "quadrupole_splitting_mm_per_s": -1.5, "Vzz_1e21_V_per_m2": -13.6, "asymmetry": 0.52, "Vzz_axis": "along b (towards a neighbouring Au)"}}}, "ground_state": {"method": "r²SCAN", "program": "dft", "energy_above_hull_meV_per_atom": 81, "magnetic_order": "none"}, "notes_on_the_results": {"notes": ["The parameters are for atoms at rest. Velocities are for the γ ray of 77.3 keV. The splitting has the sign of eQVzz, for the ground level's tabulated quadrupole moment Q of +547 mb (Stone, IAEA, INDC(NDS)-0833, 2021). A site's number counts its element's sites in the structure's order.", "At Au1 the isomer shift comes out as +1.55 mm/s.", "At Au1, a coarser mesh of k-points changes the quadrupole splitting by 0.07 mm/s.", "At Au2 the isomer shift comes out as +1.68 mm/s.", "By Löwdin's projections in the DFT code, Au1's d orbitals hold 9.75 electrons, and dxy + dx²−y² − (dxz + dyz)/2 − dz² is +0.02, with z along the axis of Vzz; Au2's d orbitals hold 9.75 electrons, and dxy + dx²−y² − (dxz + dyz)/2 − dz² is +0.02, with z along the axis of Vzz. These counts move charge from anions to cations, so they compare only between sites with like neighbours, and to about 0.03 electron. A positive imbalance makes Vzz more positive, but uneven p orbitals, which aren't counted, often outweigh it.", "The isomer shift is against a source in Pt, from the density at the nucleus by a straight line that is fitted to the measured shifts of 12 sites. It misses those by nearly a fifth of their range, so the shift isn't given as a value."]}, "run_times": {"this_property": ["r²SCAN single point with electric field gradients (11 atoms, 1,152 k-points): 36 s on 16 vCPUs (Intel Xeon).", "r²SCAN single point with electric field gradients on a coarser k-mesh as a check (11 atoms, 540 k-points): 2.0 min on 4 vCPUs (Intel Xeon).", "r²SCAN single point (11 atoms, 540 k-points): 24 s on 16 vCPUs (AMD EPYC).", "Together these used 24 vCPU-minutes."]}}